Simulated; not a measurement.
{"formula": "TiPTe", "space_group": "Immm", "property": "band gap", "method": {"name": "HSE06, without phonons or spin–orbit coupling, but for the values that name the coupling", "program": "dft", "known_error": "In our tests HSE06 closed several narrow gaps, of up to 0.3 eV, and an optical one of 0.75 eV. A zero can also be false where the real crystal has a lower symmetry."}, "notes": ["The calculation keeps the crystal's symmetry, so it could miss a gap that needs orbitals or charges to order, or atoms to pair."], "structure": {"cell": {"a": 3.52, "b": 5.468, "c": 12.62}, "sites": [["Ti", "4i", 0, 0, 0.3805], ["P", "4g", 0, 0.3, 0], ["Te", "4j", 0.5, 0, 0.2038]], "relaxed_in": "r²SCAN", "starting_structure": "a calculated one from the Alexandria database"}, "values": {"band_gap_eV": 0.0, "band_gap_with_spin_orbit_eV": 0.0}, "ground_state": {"method": "r²SCAN", "program": "dft", "energy_above_hull_meV_per_atom": 68, "band_gap_eV": 0.0, "band_gap_with_spin_orbit_eV": 0.0, "magnetic_order": "none"}, "notes_on_the_results": {"notes": ["The valence and conduction bands overlap, by at least 0.29 eV.", "When HSE06 is made self-consistent with spin–orbit coupling, any gap is still under 0.05 eV."]}, "run_times": {"this_property": ["HSE06 single point with band energies (6 atoms, 135 k-points, bands at 13 k-points): 17 s on 16 vCPUs (AMD EPYC).", "HSE06 single point (6 atoms, 135 k-points): 15 s on 16 vCPUs (AMD EPYC).", "HSE06+SOC single point with band energies (6 atoms, 135 k-points, bands at 3 k-points): 2.1 min on 16 vCPUs (AMD EPYC).", "Together these used 43 vCPU-minutes."]}}